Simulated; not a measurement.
{"formula": "K2Ti6O13", "space_group": "C2/m", "property": "an insulator's quasiparticle gap, as photoemission measures it", "method": {"name": "G₀W₀, starting from the crystal as relaxed in r²SCAN", "program": "dft", "settings": {"start": "r²SCAN"}, "as_run": ["G₀W₀ from r²SCAN, by the DFT code, on the structure that r²SCAN relaxed in the DFT code, with the screening's full dependence on frequency and without spin–orbit coupling or phonons."], "by_quantity": ["band gap, least direct gap: G₀W₀ from r²SCAN"], "in_general": "One step of many-body perturbation theory corrects a starting functional's band edges for screened exchange and correlation. Excitons, phonons and spin–orbit coupling, which usually lower absorption edges, are left out. Started from r²SCAN it averaged 0.1 eV above 24 simple solids' measured gaps, and started from HSE06 0.3, scattering by 0.2. Those tests extrapolated the basis, where this calculation takes the DFT code's correction for it, and their errors needn't hold where compact d or f levels form a band edge. The DFT code calculates the quasiparticle levels. Our own scripts extrapolate them in k-points, apply the DFT code's correction for the incomplete basis, interpolate the corrections onto the crystal's denser bands, and for heavy atoms may estimate spin–orbit coupling from its effect in r²SCAN."}, "notes": ["G₀W₀ from r²SCAN, by the DFT code, on the structure that r²SCAN relaxed in the DFT code, with the screening's full dependence on frequency and without spin–orbit coupling or phonons."], "caution": "Some of these results are doubtful; see the notes after them.", "structure": {"cell": {"a": 15.625, "b": 3.787, "c": 9.138, "beta": 99.81}, "sites": [["K", "4i", 0.4545, 0, 0.2448], ["Ti", "4i", 0.1146, 0, 0.0965], ["Ti", "4i", 0.1709, 0, 0.4376], ["Ti", "4i", 0.2319, 0, 0.7761], ["O", "2a", 0, 0, 0], ["O", "4i", 0.0779, 0, 0.2908], ["O", "4i", 0.1346, 0, 0.6159], ["O", "4i", 0.1669, 0, 0.9157], ["O", "4i", 0.2392, 0, 0.2406], ["O", "4i", 0.2965, 0, 0.5716], ["O", "4i", 0.3581, 0, 0.887]], "relaxed_in": "r²SCAN", "starting_structure": "a measured one from the Crystallography Open Database"}, "values": {"band_gap_by_G₀W₀_from_r²SCAN_in_eV": 4.56, "least_direct_gap_by_G₀W₀_from_r²SCAN_in_eV": 4.62, "excess_of_the_least_direct_gap_over_the_band_gap_by_G₀W₀_from_r²SCAN_in_eV": 0.06}, "notes_on_the_results": {"notes": ["Band gap by G₀W₀: 4.56 eV, indirect, from the zone-boundary point k = (0.5, 0.5, −0.5) to Γ. The least direct gap is 4.62 eV, at a point near k = (1, 0.33, 0). Other k-points, in another valley or along a flat band, lie so near an edge in energy that whether the gap is direct is too close to tell. Taken at face value, the valence band is about as high at the zone-boundary point k = (0.5, 0.5, 0) as at the zone-boundary point k = (0.5, 0.5, −0.5), and the conduction band is 0.01 eV higher at the zone-boundary point k = (0, 0, 0.5) than at Γ. Here k is in the reciprocal axes of the conventional cell.", "In r²SCAN, G₀W₀'s two edge states lie 3.29 eV apart. With bare exact exchange in place of r²SCAN's exchange and correlation they would lie 15.8 eV apart, so screening takes back 11.3 eV. The quasiparticles' weights Z are 0.73 at the top and 0.73 at the bottom.", "Convergence: 24 k-points, with the screening and the empty bands cut off at 100 eV, give an unconverged 4.68 eV between the final edge states. Extrapolating the mesh, from 10 and 24 points, changes that by 0.00 eV. The DFT code's own correction for the incomplete basis, taken from two further runs on that finer mesh, one without it and one with it and with the program's own choice of bands and screening cutoff, changes those states' separation by −0.13 eV. The numerical error is about ±0.25 eV, mostly from the basis. That error's share from the basis isn't measured for this crystal, but is taken as 40% of the correction, and at least 0.25 eV.", "The compact d levels of Ti converge very slowly with the basis in GW, so where they form a band edge, the gap rests on the DFT code's correction for that basis, and may be off by a few tenths of an eV. But its accuracy isn't established for Ti, where the error may be larger."], "on_the_method": {"caveats": ["The compact d levels of Ti converge very slowly with the basis in GW, so where they form a band edge, the gap rests on the DFT code's correction for that basis, and may be off by a few tenths of an eV. But its accuracy isn't established for Ti, where the error may be larger.", "The numerical error is about ±0.25 eV, mostly from the basis. That error's share from the basis isn't measured for this crystal, but is taken as 40% of the correction, and at least 0.25 eV."], "uncertainty_of_the_calculation": {"band gap": "0.25 eV"}}}, "run_times": {"this_calculation": ["G₀W₀@r²SCAN quasiparticle energies with their ground state (21 atoms, 10 k-points, 689 bands, 100 eV screening cutoff): 98 s on 4 vCPUs (Intel Xeon).", "G₀W₀@r²SCAN quasiparticle energies with their ground state (21 atoms, 24 k-points, 689 bands, 100 eV screening cutoff): 75 s on 16 vCPUs (AMD EPYC).", "G₀W₀@r²SCAN quasiparticle energies without the basis correction, with their ground state (21 atoms, 24 k-points, 689 bands, 100 eV screening cutoff): 85 s on 16 vCPUs (Intel Xeon).", "G₀W₀@r²SCAN quasiparticle energies with the basis correction, with their ground state (21 atoms, 24 k-points, 489 bands, 100 eV screening cutoff): 91 s on 16 vCPUs (Intel Xeon).", "r²SCAN single point with band energies (21 atoms, 36 k-points, bands at 10 k-points): 15 s on 4 vCPUs (Intel Xeon).", "Together these used 74 vCPU-minutes."]}}